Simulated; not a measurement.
{"formula": "Y3CuGe3", "space_group": "C2/m", "property": "Bader charges", "method": {"name": "r²SCAN, with Bader's analysis of the density", "program": "our DFT code", "known_error": "In our tests on over 100 crystals, our DFT code's and VASP's mean charges of an element differed by 0.01 e in the median, and by about 0.3 e at most, in perchlorates, where our DFT code's match a calculation with all the electrons."}, "notes": ["Sites are numbered by element in the order of the structure's list, and are given only where an element's atoms differ by 0.05 e or more.", "A Bader charge is not an oxidation state: in a salt it's usually smaller, and in an alloy it also counts how the atoms share the space.", "Our own script averages the atoms' charges, and gives any maximum of the density on a bond between two like atoms of a non-metal or metalloid to those atoms.", "Electrons between the atoms, as in an electride, count as an atom's unless the density has a maximum there."], "values": {"mean_charges_e": {"Y": 1.57, "Cu": -0.45, "Ge": -1.42}, "charges_of_unlike_sites_e": {"Y1": 1.62, "Y2": 1.53, "Y3": 1.55, "Ge1": -1.04, "Ge2": -1.63, "Ge3": -1.58}, "mean_basin_volumes_Å3": {"Y": 16.6, "Cu": 16.7, "Ge": 26.7}}, "structure": {"cell": {"a": 10.613, "b": 4.249, "c": 13.874, "beta": 110.41}, "sites": [["Y", "4i", 0.0334, 0, 0.3821], ["Y", "4i", 0.1, 0, 0.9227], ["Y", "4i", 0.2444, 0, 0.226], ["Cu", "4i", 0.2582, 0, 0.6031], ["Ge", "4i", 0.3626, 0, 0.4542], ["Ge", "4i", 0.3759, 0, 0.9233], ["Ge", "4i", 0.4642, 0, 0.7655]], "relaxed_in": "r²SCAN", "starting_structure": "a calculated one from the Alexandria database"}, "ground_state": {"method": "r²SCAN", "program": "our DFT code", "energy_above_hull_meV_per_atom": 32, "magnetic_order": "none"}, "run_times": {"this_property": ["Our DFT code, r²SCAN single point with Bader charges (14 atoms, 400 k-points): 32 s on 16 vCPUs (AMD EPYC)."]}}